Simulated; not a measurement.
{"formula": "LaCuIn5", "space_group": "P4/mmm", "property": "relaxed structure and formation energy", "method": {"name": "r²SCAN", "program": "dft", "known_error": "On alloys and other crystals with few anions or none in our tests, it missed measured formation enthalpies by 0.05 eV per atom and volumes by 1.5% on average. Its competing phases and elements may have used one too. Put on one zero, their energies agreed within 0.13 meV per atom in nine of ten, but about one magnetic run in fifty ended in another state."}, "notes": ["A learned potential took the relaxation's first steps, and DFT finished it. No distortion of lower symmetry was looked for, except any that an order of spins or orbitals brings, so the crystal may be unstable against one.", "The hull is built from a list of measured and predicted phases of these elements, in the same method. Most of those were relaxed by a learned potential and then loosely by DFT, which in a few left the potential's cell as it was.", "In our tests the cohesive energies of 22 transition metals missed by 0.4 eV per atom on average, and a compound carries its elements' errors in proportion.", "The states at the Fermi level are averaged over about 0.1 eV.", "A label such as In1 counts that element's sites, in the structure's order.", "The formation energy is relative to double hcp La, fcc Cu and tetragonal In.", "Our list of phases has no other structure of this formula, so none was compared."], "structure": {"cell": {"a": 4.759, "c": 7.576}, "sites": [["La", "1a", 0, 0, 0], ["Cu", "1b", 0, 0, 0.5], ["In", "1c", 0.5, 0.5, 0], ["In", "4i", 0, 0.5, 0.306]], "relaxed_in": "r²SCAN", "before_relaxation": {"source": "a calculated one from the Alexandria database", "space_group": "P4/mmm", "cell": {"a": 4.785, "c": 7.701}, "sites": [["La", "1a", 0, 0, 0], ["Cu", "1b", 0, 0, 0.5], ["In", "1c", 0.5, 0.5, 0], ["In", "4i", 0, 0.5, 0.304]]}}, "values": {"formation_energy_eV_per_atom": -0.351, "energy_above_hull_meV_per_atom": 25, "cohesive_energy_eV_per_atom": 3.18, "band_gap_eV": 0.0, "states_at_fermi_level_per_eV_per_atom": 0.43, "unenhanced_sommerfeld_coefficient_mJ_per_K2_per_mol_of_atoms": 1.01, "density_g_per_cm3": 7.52, "volume_Å3_per_atom": 24.51, "magnetic_order": "none", "dimensions_of_bonding": 3, "is_polar": false, "nearest_neighbours_Å": {"Cu–In": 2.8, "In–In": 2.94, "La–In": 3.32}, "neighbours": {"La": "12 In (8 at 3.32 and 4 at 3.36 Å)", "Cu": "8 In at 2.80 Å [cube]", "In1": "8 In at 3.32 Å and 4 La at 3.36 Å [cuboctahedron]", "In2": "2 Cu at 2.80 Å, 7 In (1 at 2.94, 2 at 3.32 and 4 at 3.36 Å) and 2 La at 3.32 Å"}, "shortest_distances_of_other_pairs_Å": {"La–Cu": 3.79}, "lowest_mixture_of_other_formulas": [{"formula": "LaIn3", "space_group": "P6_3/mmc", "share_of_atoms": 0.571, "formation_energy_eV_per_atom": -0.598, "structure_is_by_analogy": true}, {"formula": "CuIn2", "space_group": "Fm-3m", "share_of_atoms": 0.429, "formation_energy_eV_per_atom": -0.078, "structure_is_by_analogy": true}], "energy_above_that_mixture_meV_per_atom": 25}, "notes_on_the_results": {"notes": ["The relaxed crystal is itself among the listed phases, one from Alexandria.", "No moments survive from a start with parallel spins."]}, "run_times": {"relaxation_and_ground_state": ["The learned potential PET-MAD, first guess at the structure, which DFT may not use (7 atoms): 12 s on 4 vCPUs (Intel Xeon).", "r²SCAN single point, 4 runs (7 atoms): from 5 s (192 k-points, spin-polarised, light settings) to 20 s (512 k-points) on 4 vCPUs, summing to 40 s.", "r²SCAN relaxation, 2 runs (7 atoms, 5 steps): 11 s (216 k-points) and 16 s (512 k-points) on 4 vCPUs.", "r²SCAN single point with band energies (7 atoms, 256 k-points, bands at 144 k-points): 17 s on 4 vCPUs (Intel Xeon 6975P-C).", "Together these used 6.4 vCPU-minutes."]}}